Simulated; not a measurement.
{"formula": "Zn2P2S6", "space_group": "C2/m", "property": "quasiparticle band gap", "method": {"name": "G₀W₀ from r²SCAN, without phonons or spin–orbit coupling, but for the values that name the coupling", "program": "dft", "known_error": "In our tests on 44 semiconductors without heavy atoms, none an oxide, G₀W₀ from r²SCAN missed the measured band gap by 0.15 eV on average, and was more often too wide."}, "notes": ["For the gap with spin–orbit coupling, each band edge is moved as the coupling moves it in r²SCAN.", "Excitons absorb light below this gap: by some tens of meV in a covalent semiconductor, by up to several tenths of an eV in an oxide, and by 1 to 4 eV where molecular ions or separate groups, such as NO₂⁻ or VO₄³⁻, hold them.", "The DFT code gives the quasiparticle levels, and our own scripts extrapolate them in plane waves and k-points and interpolate them onto a denser mesh of k-points.", "Coordinates of k are in the reciprocal axes of the conventional cell."], "structure": {"cell": {"a": 5.946, "b": 10.297, "c": 6.758, "beta": 106.93}, "sites": [["Zn", "4g", 0, 0.1674, 0], ["P", "4i", 0.4434, 0, 0.8303], ["S", "4i", 0.2505, 0, 0.2462], ["S", "8j", 0.2474, 0.3345, 0.2474]], "relaxed_in": "r²SCAN+rVV10", "starting_structure": "a calculated one from the Materials Project"}, "values": {"band_gap_eV": 3.49, "gap_type": "indirect", "valence_top_at": "near k = (0.33, 1, −0.4)", "conduction_bottom_at": "Γ", "least_direct_gap_eV": 3.93, "least_direct_gap_at": "near k = (0.27, 1, −0.32)", "numerical_error_eV": 0.06, "quasiparticle_weight_at_valence_top": 0.77, "quasiparticle_weight_at_conduction_bottom": 0.8, "gap_between_the_same_states_in_r²SCAN_eV": 2.53, "gap_between_the_same_states_with_bare_exchange_eV": 9.7, "band_gap_with_spin_orbit_eV": 3.49, "least_direct_gap_with_spin_orbit_eV": 3.93}, "measured": ["Measured: band gap 3.4 eV.", "Measured: optical gap 3.4 eV."], "ground_state": {"method": "r²SCAN+rVV10", "program": "dft", "energy_above_hull_meV_per_atom": 0, "band_gap_eV": 2.51, "magnetic_order": "none"}, "notes_on_the_results": {"notes": ["G₀W₀ starts from r²SCAN without rVV10, whose gap on this structure is 2.53 eV.", "On 64 k-points, with the screening and the empty bands cut off at 100 eV, G₀W₀'s gap is an unconverged 3.47 eV. Extrapolating the mesh, from 24 and 64 points, changes that by +0.01 eV. Extrapolating the basis, by runs with harder PAW files and cutoffs of up to 260 eV on a coarser mesh, and by a remainder that is fitted to higher cutoffs in small cells, changes it by +0.01 eV. An edge lies between the mesh's points, where the correction is interpolated. The numerical error is about ±0.06 eV, mostly from the basis.", "Spin–orbit coupling changes r²SCAN's gap by under 0.02 eV."]}, "run_times": {"this_property": ["G₀W₀@r²SCAN quasiparticle energies with their ground state, 4 runs (10 atoms): from 6 s (4 k-points, 484 bands, 100 eV screening cutoff) to 31 s (4 k-points, 995 bands, 165 eV screening cutoff) on 4 vCPUs (AMD EPYC), summing to 68 s.", "G₀W₀@r²SCAN quasiparticle energies with their ground state, 2 runs (10 atoms): 21 s (4 k-points, 1,927 bands, 260 eV screening cutoff) and 24 s (4×4×4 k-mesh, 484 bands, 100 eV screening cutoff) on 16 vCPUs (AMD EPYC).", "r²SCAN+rVV10 single point with band energies, 2 runs (10 atoms, 48 k-points): 5 s (bands at 24 k-points) and 5 s (bands at 3 k-points) on 4 vCPUs (AMD EPYC).", "r²SCAN single point, 2 runs (10 atoms): 4 s (48 k-points) and 12 s (192 k-points) on 4 vCPUs.", "r²SCAN single point with band energies, 4 runs (10 atoms, 48 k-points): from 6 s (bands at 3 k-points) to 14 s (bands at 119 k-points) on 4 vCPUs, summing to 43 s.", "r²SCAN+SOC single point with band energies (10 atoms, 48 k-points, with a search for the band edges over many further k-points): 8 s on 16 vCPUs (AMD EPYC).", "Together these used 23 vCPU-minutes."]}}